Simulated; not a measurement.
{"material": "VB on 3C-SiC(001)", "family": "contacts to silicon carbide", "design": {"semiconductor": "3C-SiC", "face": "(001)", "contact": "VB"}, "name": "VB on 3C-SiC(001)", "semiconductor": "3C-SiC", "semiconductor_face": "(001)", "contact": "VB", "contact_structure": "relaxed from COD 2107291", "contact_space_group": "Cmcm", "spin": "none, so any magnetic order is left out", "terminating_element": null, "segregated_element": null, "method": "Periodic cells of alternating semiconductor and contact, each with two interfaces and its own orientation of the contact, which takes the strain. The learned potential PET-MAD chose each cell's endings and arrangement. Our DFT code then relaxed all but the semiconductor's middle in r²SCAN (PAW, 480 eV). A barrier joins r²SCAN's Fermi level to the bulk's HSE06 band edges through the electrostatic potential in that middle, with spin–orbit coupling in the valence edge. It and the interface energy are means of the cell's two interfaces. The interface energy is against the bulk semiconductor and the strained contact, whose strain energy is the learned potential's, at the chemical potentials given, which are in the middle of any range that is left free, and against the pure element for any added atoms. That with no reservoir has each cell at the potentials that favour it least, of those that the two crystals allow. A relaxation has settled once its forces are under 0.12 eV/Å and the next step promises under 0.03 eV, or once they are under 0.35 eV/Å and two steps have gained under 0.03 eV.", "check_against_measurements": {"summary": "This method failed its comparison with measurements on such contacts. Against 8 published barriers of cleanly laid or reacted contacts on bare 6H-SiC, it was 0.39 eV off (root mean square), and 0.18 eV too high on average. Seven more, on oxygen-covered 3C-SiC, were 0.71 eV too low. Over all 15, the difference between two contacts was 0.51 eV off, which is worse than the 0.41 eV of predicting none, and had the right sign in only 12 of 23 pairs that differ by 0.2 eV or more. Most compounds, and interface energies, are unchecked. The calculated gaps are 0.11 to 0.14 eV under the measured ones in Hara's thesis (Kyoto University). So these values are this method's, and aren't known to be a real contact's.", "properties": {}}, "notes": ["every interface is clean and at 0 K; the search lets the outer 3 to 4 Å of each crystal mix, which for a reactive metal can take up most or all of the contact, as that may be only 11 Å thick", "the search is short and can miss the lowest arrangement, and the barriers have no image lowering or band bending", "the k-mesh is shifted to leave out the zone's centre, so states at a band's very edge aren't sampled; a negative barrier means that the Fermi level lies in the band, and its size is rough", "VASP supplied the band edges' small steps from the k-mesh to the true extrema, and the spin–orbit shift"], "caution": "Some of these results are doubtful; see the notes after them.", "electron_barrier_eV": 0.09, "hole_barrier_eV": 2.13, "hse06_band_gap_eV": 2.22, "interface_energy_J_per_m2": 2.58, "interface_energy_with_no_reservoir_J_per_m2": 2.81, "values_are": "means over the cells", "cells_without_a_result": 0, "barrier_standard_error_eV": 0.45, "barrier_standard_error_is": "from these cells' scatter", "chemical_potentials_against_the_elements_eV": {"Si": -0.36, "C": -0.36, "V": -0.92, "B": -0.92}, "cells": [{"contact_face": "(010)", "contact_strains_percent": [4.1, 1.6], "area_angstrom2": 37.9, "formula": "C40B32Si36V32", "electron_barrier_eV": -0.36, "hole_barrier_eV": 2.58, "interface_energy_J_per_m2": 2.64, "k_mesh": [4, 4, 1], "largest_force_eV_per_angstrom": 0.063, "relaxation_settled": true, "thickest_mixed_layer_angstrom": 0.0, "contact_atoms": 64, "contact_atoms_over_3.6_angstrom_from_the_semiconductors": 40, "structure_from_the_learned_potential": {"lattice_angstrom": [[6.157, 0.0, 0.0], [0.0, 6.157, 0.0], [1.544, -0.013, 36.307]], "species": ["B", "B", "B", "B", "V", "V", "V", "V", "V", "V", "V", "V", "B", "B", "B", "B", "C", "C", "C", "C", "Si", "Si", "Si", "Si", "C", "C", "C", "C", "Si", "Si", "Si", "Si", "C", "C", "C", "C", "Si", "Si", "Si", "Si", "C", "C", "C", "C", "Si", "Si", "Si", "Si", "C", "C", "C", "C", "Si", "Si", "Si", "Si", "C", "C", "C", "C", "Si", "Si", "Si", "Si", "C", "C", "C", "C", "Si", "Si", "Si", "Si", "C", "C", "C", "C", "Si", "Si", "Si", "Si", "C", "C", "C", "C", "Si", "Si", "Si", "Si", "C", "C", "C", "C", "B", "B", "B", "B", "V", "V", "V", "V", "V", "V", "V", "V", "B", "B", "B", "B", "B", "B", "B", "B", "V", "V", "V", "V", "V", "V", "V", "V", "B", "B", "B", "B", "B", "B", "B", "B", "V", "V", "V", "V", "V", "V", "V", "V", "B", "B", "B", "B"], "cartesian_positions_angstrom": [[6.155, 6.165, -13.134], [3.077, 6.165, -13.134], [6.155, 3.086, -13.134], [3.077, 3.086, -13.134], [4.617, 1.547, -12.468], [4.617, 4.626, -12.468], [1.539, 1.547, -12.468], [1.539, 4.626, -12.468], [0.001, 6.166, -10.859], [3.08, 0.009, -10.859], [0.001, 3.088, -10.859], [3.08, 3.088, -10.859], [4.618, 4.625, -10.165], [1.54, 4.625, -10.165], [1.54, 1.546, -10.165], [4.618, 1.546, -10.165], [4.617, 6.162, -9.282], [4.617, 3.084, -9.282], [1.538, 6.162, -9.282], [1.538, 3.084, -9.282], [-0.0, 0.005, -8.149], [3.078, 0.005, -8.149], [-0.001, 3.084, -8.149], [3.078, 3.084, -8.149], [-0.001, 4.622, -7.094], [-0.001, 1.543, -7.094], [3.077, 1.543, -7.094], [3.077, 4.622, -7.094], [4.617, 4.62, -5.985], [1.539, 1.542, -5.984], [4.617, 1.542, -5.985], [1.539, 4.62, -5.984], [1.539, 0.002, -4.91], [1.539, 3.08, -4.91], [4.617, 0.002, -4.91], [4.617, 3.08, -4.91], [3.079, 3.079, -3.81], [3.079, 0.0, -3.81], [6.157, 3.079, -3.81], [6.157, 0.0, -3.81], [3.079, 4.618, -2.721], [3.079, 1.539, -2.721], [6.157, 4.618, -2.721], [6.157, 1.539, -2.721], [4.618, 1.539, -1.633], [4.618, 4.618, -1.633], [1.539, 1.539, -1.633], [1.539, 4.618, -1.633], [4.618, 3.079, -0.544], [4.618, 0.0, -0.544], [1.539, 3.079, -0.544], [1.539, 0.0, -0.544], [0.0, 0.0, 0.544], [0.0, 3.079, 0.544], [3.079, 0.0, 0.544], [3.079, 3.079, 0.544], [0.0, 1.539, 1.633], [0.0, 4.618, 1.633], [3.079, 1.539, 1.633], [3.079, 4.618, 1.633], [1.539, 4.618, 2.721], [1.539, 1.539, 2.721], [4.618, 4.618, 2.721], [4.618, 1.539, 2.721], [1.539, 0.0, 3.81], [1.539, 3.079, 3.81], [4.618, 0.0, 3.81], [4.618, 3.079, 3.81], [3.079, 3.077, 4.891], [3.079, -0.002, 4.891], [6.158, 3.077, 4.891], [6.157, -0.001, 4.891], [3.078, 1.537, 5.992], [3.08, 4.616, 5.992], [6.158, 4.616, 5.991], [0.0, 1.538, 5.992], [4.618, 1.535, 7.066], [4.619, 4.614, 7.066], [1.54, 4.614, 7.066], [1.54, 1.536, 7.066], [4.619, -0.004, 8.176], [4.619, 3.074, 8.175], [1.541, 3.075, 8.176], [1.541, 6.153, 8.174], [6.159, 6.152, 9.228], [3.08, 6.152, 9.228], [0.001, 3.073, 9.228], [3.08, 3.073, 9.228], [3.079, 4.612, 10.361], [6.158, 4.612, 10.361], [3.079, 1.534, 10.361], [6.158, 1.534, 10.361], [1.54, 1.533, 11.247], [4.618, 4.611, 11.247], [1.54, 4.611, 11.247], [4.618, 1.533, 11.247], [3.082, 6.152, 11.938], [3.082, 3.073, 11.938], [0.003, 6.152, 11.938], [0.003, 3.073, 11.938], [1.542, 4.612, 13.548], [1.542, 1.533, 13.548], [4.621, 4.612, 13.548], [4.621, 1.533, 13.548], [0.002, 3.072, 14.212], [0.002, 6.15, 14.212], [3.081, 3.072, 14.212], [3.081, 6.15, 14.212], [1.541, 6.151, 15.222], [1.541, 3.072, 15.222], [4.62, 6.151, 15.222], [4.62, 3.072, 15.222], [0.004, 4.612, 15.878], [0.004, 1.533, 15.878], [3.082, 4.612, 15.878], [3.082, 1.533, 15.878], [1.542, 6.151, 17.531], [1.542, 3.073, 17.531], [4.621, 6.151, 17.531], [4.621, 3.073, 17.531], [0.003, 4.611, 18.188], [0.003, 1.533, 18.188], [3.081, 4.611, 18.188], [3.081, 1.533, 18.188], [1.542, 4.612, 19.197], [1.542, 1.534, 19.197], [4.62, 4.612, 19.197], [4.62, 1.534, 19.197], [0.004, 3.073, 19.855], [0.004, 6.152, 19.855], [3.083, 3.073, 19.855], [3.083, 6.152, 19.855], [1.543, 4.612, 21.508], [1.543, 1.534, 21.508], [4.621, 4.612, 21.508], [4.621, 1.534, 21.508], [0.003, 3.072, 22.162], [0.003, 6.151, 22.162], [3.081, 3.072, 22.162], [3.081, 6.151, 22.162]]}, "structure_relaxed_in_r2scan": {"lattice_angstrom": [[6.157, 0.0, 0.0], [0.0, 6.157, 0.0], [1.542, -0.006, 36.257]], "species": ["B", "B", "B", "B", "V", "V", "V", "V", "V", "V", "V", "V", "B", "B", "B", "B", "C", "C", "C", "C", "Si", "Si", "Si", "Si", "C", "C", "C", "C", "Si", "Si", "Si", "Si", "C", "C", "C", "C", "Si", "Si", "Si", "Si", "C", "C", "C", "C", "Si", "Si", "Si", "Si", "C", "C", "C", "C", "Si", "Si", "Si", "Si", "C", "C", "C", "C", "Si", "Si", "Si", "Si", "C", "C", "C", "C", "Si", "Si", "Si", "Si", "C", "C", "C", "C", "Si", "Si", "Si", "Si", "C", "C", "C", "C", "Si", "Si", "Si", "Si", "C", "C", "C", "C", "B", "B", "B", "B", "V", "V", "V", "V", "V", "V", "V", "V", "B", "B", "B", "B", "B", "B", "B", "B", "V", "V", "V", "V", "V", "V", "V", "V", "B", "B", "B", "B", "B", "B", "B", "B", "V", "V", "V", "V", "V", "V", "V", "V", "B", "B", "B", "B"], "cartesian_positions_angstrom": [[6.157, 6.159, -13.105], [3.078, 6.159, -13.105], [6.157, 3.08, -13.105], [3.078, 3.08, -13.105], [4.617, 1.541, -12.45], [4.617, 4.619, -12.45], [1.539, 1.541, -12.45], [1.539, 4.619, -12.45], [0.0, 6.159, -10.83], [3.079, 0.002, -10.83], [0.0, 3.08, -10.83], [3.079, 3.08, -10.83], [4.618, 4.619, -10.142], [1.539, 4.619, -10.142], [1.539, 1.541, -10.142], [4.618, 1.541, -10.142], [4.618, 6.158, -9.269], [4.618, 3.079, -9.269], [1.539, 6.158, -9.269], [1.539, 3.079, -9.269], [-0.0, 0.001, -8.16], [3.078, 0.001, -8.16], [-0.0, 3.079, -8.16], [3.078, 3.079, -8.16], [-0.0, 4.618, -7.087], [-0.0, 1.54, -7.087], [3.078, 1.54, -7.086], [3.078, 4.618, -7.086], [4.618, 4.618, -5.994], [1.539, 1.54, -5.993], [4.618, 1.54, -5.993], [1.539, 4.618, -5.993], [1.539, 0.0, -4.904], [1.539, 3.079, -4.904], [4.618, 0.0, -4.904], [4.618, 3.079, -4.904], [3.079, 3.079, -3.81], [3.079, 0.0, -3.81], [6.157, 3.079, -3.81], [6.157, 0.0, -3.81], [3.079, 4.618, -2.721], [3.079, 1.539, -2.721], [6.157, 4.618, -2.721], [6.157, 1.539, -2.721], [4.618, 1.539, -1.633], [4.618, 4.618, -1.633], [1.539, 1.539, -1.633], [1.539, 4.618, -1.633], [4.618, 3.079, -0.544], [4.618, 0.0, -0.544], [1.539, 3.079, -0.544], [1.539, 0.0, -0.544], [0.0, 0.0, 0.544], [0.0, 3.079, 0.544], [3.079, 0.0, 0.544], [3.079, 3.079, 0.544], [0.0, 1.539, 1.633], [0.0, 4.618, 1.633], [3.079, 1.539, 1.633], [3.079, 4.618, 1.633], [1.539, 4.618, 2.721], [1.539, 1.539, 2.721], [4.618, 4.618, 2.721], [4.618, 1.539, 2.721], [1.539, 0.0, 3.81], [1.539, 3.079, 3.81], [4.618, 0.0, 3.81], [4.618, 3.079, 3.81], [3.079, 3.077, 4.902], [3.079, -0.0, 4.902], [6.157, 3.078, 4.902], [6.157, -0.001, 4.902], [3.079, 1.538, 5.996], [3.079, 4.617, 5.995], [6.158, 4.617, 5.996], [0.0, 1.538, 5.996], [4.618, 1.538, 7.088], [4.618, 4.616, 7.086], [1.54, 4.616, 7.087], [1.54, 1.538, 7.087], [4.618, -0.002, 8.18], [4.618, 3.077, 8.179], [1.54, 3.077, 8.179], [1.54, 6.155, 8.18], [6.158, 6.156, 9.255], [3.079, 6.155, 9.255], [0.0, 3.077, 9.255], [3.079, 3.077, 9.255], [3.079, 4.616, 10.36], [6.158, 4.616, 10.36], [3.079, 1.537, 10.36], [6.158, 1.537, 10.36], [1.54, 1.537, 11.235], [4.619, 4.616, 11.235], [1.54, 4.616, 11.235], [4.619, 1.537, 11.235], [3.08, 6.155, 11.924], [3.08, 3.076, 11.924], [0.001, 6.155, 11.924], [0.001, 3.076, 11.924], [1.541, 4.614, 13.543], [1.541, 1.536, 13.543], [4.619, 4.614, 13.543], [4.619, 1.536, 13.543], [0.001, 3.075, 14.193], [0.001, 6.154, 14.193], [3.08, 3.075, 14.193], [3.08, 6.154, 14.193], [1.541, 6.154, 15.202], [1.541, 3.075, 15.202], [4.619, 6.154, 15.202], [4.619, 3.075, 15.202], [0.002, 4.614, 15.863], [0.002, 1.536, 15.864], [3.08, 4.614, 15.863], [3.08, 1.536, 15.863], [1.541, 6.153, 17.515], [1.541, 3.074, 17.515], [4.62, 6.153, 17.515], [4.62, 3.074, 17.515], [0.002, 4.614, 18.176], [0.002, 1.535, 18.176], [3.08, 4.614, 18.176], [3.08, 1.535, 18.176], [1.541, 4.613, 19.171], [1.541, 1.535, 19.171], [4.62, 4.613, 19.171], [4.62, 1.535, 19.171], [0.002, 3.074, 19.84], [0.002, 6.153, 19.84], [3.08, 3.074, 19.84], [3.08, 6.153, 19.84], [1.541, 4.613, 21.488], [1.541, 1.535, 21.488], [4.62, 4.613, 21.488], [4.62, 1.535, 21.488], [0.002, 3.074, 22.148], [0.002, 6.153, 22.148], [3.081, 3.074, 22.148], [3.081, 6.153, 22.148]]}}, {"contact_face": "(130)", "contact_strains_percent": [4.1, 1.7], "area_angstrom2": 37.9, "formula": "C34B28Si36V28", "electron_barrier_eV": 0.54, "hole_barrier_eV": 1.68, "interface_energy_J_per_m2": 2.52, "rough_electron_barriers_at_the_semiconductors_upper_and_lower_faces_from_the_field_in_its_middle_eV": [0.35, 0.74], "k_mesh": [4, 4, 1], "largest_force_eV_per_angstrom": 0.059, "relaxation_settled": true, "thickest_mixed_layer_angstrom": 0.0, "contact_atoms": 56, "contact_atoms_over_3.6_angstrom_from_the_semiconductors": 36, "structure_from_the_learned_potential": {"lattice_angstrom": [[6.157, 0.0, 0.0], [0.0, 6.157, 0.0], [0.006, 0.367, 33.771]], "species": ["B", "B", "V", "V", "V", "V", "B", "B", "B", "B", "V", "V", "V", "V", "B", "B", "C", "C", "Si", "Si", "Si", "Si", "C", "C", "C", "C", "Si", "Si", "Si", "Si", "C", "C", "C", "C", "Si", "Si", "Si", "Si", "C", "C", "C", "C", "Si", "Si", "Si", "Si", "C", "C", "C", "C", "Si", "Si", "Si", "Si", "C", "C", "C", "C", "Si", "Si", "Si", "Si", "C", "C", "C", "C", "Si", "Si", "Si", "Si", "C", "C", "C", "C", "Si", "Si", "Si", "Si", "C", "C", "C", "C", "Si", "Si", "Si", "Si", "B", "B", "V", "V", "V", "V", "B", "B", "B", "B", "V", "V", "V", "V", "B", "B", "B", "B", "V", "V", "V", "V", "B", "B", "B", "B", "V", "V", "V", "V", "B", "B", "B", "B", "V", "V", "V", "V", "B", "B"], "cartesian_positions_angstrom": [[3.076, 2.672, -12.908], [-0.003, 2.672, -12.908], [-0.001, 0.395, -12.581], [3.078, 0.395, -12.581], [4.615, 4.271, -12.408], [1.537, 4.271, -12.408], [1.537, 1.985, -12.164], [4.615, 1.985, -12.164], [0.0, 5.008, -10.859], [3.079, 5.008, -10.859], [3.078, 2.719, -10.712], [-0.0, 2.719, -10.712], [1.541, 0.449, -10.312], [4.619, 0.449, -10.312], [4.618, 4.332, -10.184], [1.54, 4.332, -10.184], [1.539, 3.007, -9.226], [4.617, 3.007, -9.226], [-0.0, 0.053, -8.249], [3.078, 0.053, -8.249], [3.079, 3.024, -8.108], [0.0, 3.024, -8.108], [3.079, 4.639, -7.138], [0.0, 4.639, -7.138], [3.079, 1.522, -7.022], [-0.0, 1.522, -7.023], [4.618, 4.634, -6.021], [1.54, 4.634, -6.02], [1.539, 1.528, -5.962], [4.618, 1.528, -5.961], [1.539, -0.009, -4.894], [1.539, 3.092, -4.908], [4.618, -0.01, -4.893], [4.617, 3.092, -4.908], [3.079, 3.079, -3.81], [3.079, 0.0, -3.81], [6.157, 3.079, -3.81], [6.157, 0.0, -3.81], [3.079, 4.618, -2.721], [3.079, 1.539, -2.721], [6.157, 4.618, -2.721], [6.157, 1.539, -2.721], [4.618, 1.539, -1.633], [4.618, 4.618, -1.633], [1.539, 1.539, -1.633], [1.539, 4.618, -1.633], [4.618, 3.079, -0.544], [4.618, 0.0, -0.544], [1.539, 3.079, -0.544], [1.539, 0.0, -0.544], [0.0, 0.0, 0.544], [0.0, 3.079, 0.544], [3.079, 0.0, 0.544], [3.079, 3.079, 0.544], [0.0, 1.539, 1.633], [0.0, 4.618, 1.633], [3.079, 1.539, 1.633], [3.079, 4.618, 1.633], [1.539, 4.618, 2.721], [1.539, 1.539, 2.721], [4.618, 4.618, 2.721], [4.618, 1.539, 2.721], [1.539, 0.0, 3.81], [1.539, 3.079, 3.81], [4.618, 0.0, 3.81], [4.618, 3.079, 3.81], [3.079, 3.083, 4.902], [3.079, -0.006, 4.895], [6.157, 3.083, 4.902], [6.157, -0.007, 4.895], [3.077, 1.53, 5.98], [6.157, 1.53, 5.979], [-0.0, 4.623, 6.006], [3.078, 4.623, 6.006], [1.538, 1.529, 7.059], [4.617, 1.528, 7.058], [4.618, 4.624, 7.1], [1.539, 4.623, 7.1], [1.539, 3.07, 8.147], [4.618, 3.07, 8.145], [4.617, 6.151, 8.202], [1.539, 6.151, 8.201], [3.08, 2.88, 9.203], [0.0, 2.88, 9.203], [6.157, 0.278, 9.282], [3.078, 0.278, 9.282], [0.002, 3.763, 11.004], [3.08, 3.763, 11.004], [3.084, 1.577, 11.34], [0.006, 1.577, 11.34], [1.544, 5.465, 11.438], [4.623, 5.465, 11.438], [1.542, 3.161, 11.695], [4.621, 3.161, 11.695], [0.004, 6.118, 12.943], [3.082, 6.118, 12.943], [0.006, 3.861, 13.206], [3.084, 3.861, 13.206], [1.544, 1.57, 13.43], [4.623, 1.57, 13.43], [4.622, 5.456, 13.682], [1.544, 5.456, 13.682], [3.082, 2.272, 14.933], [0.004, 2.272, 14.933], [3.085, 6.155, 15.192], [0.006, 6.155, 15.192], [4.622, 3.872, 15.418], [1.543, 3.872, 15.418], [4.622, 1.601, 15.69], [1.544, 1.601, 15.69], [3.082, 4.577, 16.908], [0.004, 4.577, 16.908], [3.084, 2.306, 17.18], [0.006, 2.306, 17.18], [4.622, 0.02, 17.407], [1.544, 0.02, 17.407], [4.622, 3.908, 17.667], [1.544, 3.908, 17.667], [3.082, 0.724, 18.91], [0.004, 0.724, 18.91], [3.084, 4.615, 19.155], [0.006, 4.615, 19.155], [4.622, 2.324, 19.382], [1.543, 2.324, 19.382], [4.622, 0.062, 19.664], [1.544, 0.062, 19.664]]}, "structure_relaxed_in_r2scan": {"lattice_angstrom": [[6.157, 0.0, 0.0], [0.0, 6.157, 0.0], [0.004, 0.329, 33.744]], "species": ["B", "B", "V", "V", "V", "V", "B", "B", "B", "B", "V", "V", "V", "V", "B", "B", "C", "C", "Si", "Si", "Si", "Si", "C", "C", "C", "C", "Si", "Si", "Si", "Si", "C", "C", "C", "C", "Si", "Si", "Si", "Si", "C", "C", "C", "C", "Si", "Si", "Si", "Si", "C", "C", "C", "C", "Si", "Si", "Si", "Si", "C", "C", "C", "C", "Si", "Si", "Si", "Si", "C", "C", "C", "C", "Si", "Si", "Si", "Si", "C", "C", "C", "C", "Si", "Si", "Si", "Si", "C", "C", "C", "C", "Si", "Si", "Si", "Si", "B", "B", "V", "V", "V", "V", "B", "B", "B", "B", "V", "V", "V", "V", "B", "B", "B", "B", "V", "V", "V", "V", "B", "B", "B", "B", "V", "V", "V", "V", "B", "B", "B", "B", "V", "V", "V", "V", "B", "B"], "cartesian_positions_angstrom": [[3.078, 2.683, -12.896], [-0.0, 2.683, -12.896], [-0.0, 0.403, -12.567], [3.078, 0.403, -12.567], [4.617, 4.285, -12.395], [1.539, 4.285, -12.395], [1.539, 1.998, -12.16], [4.617, 1.998, -12.16], [-0.0, 5.028, -10.828], [3.078, 5.028, -10.828], [3.078, 2.719, -10.702], [-0.0, 2.719, -10.702], [1.539, 0.455, -10.304], [4.618, 0.455, -10.304], [4.618, 4.326, -10.179], [1.539, 4.326, -10.179], [1.539, 3.008, -9.224], [4.618, 3.008, -9.224], [-0.0, 0.04, -8.263], [3.078, 0.04, -8.263], [3.079, 3.021, -8.1], [-0.0, 3.021, -8.1], [3.079, 4.63, -7.134], [-0.0, 4.63, -7.134], [3.078, 1.516, -7.036], [0.0, 1.515, -7.036], [4.618, 4.627, -6.023], [1.539, 4.627, -6.024], [1.539, 1.527, -5.969], [4.618, 1.527, -5.97], [1.539, -0.011, -4.897], [1.539, 3.087, -4.904], [4.618, -0.011, -4.897], [4.618, 3.087, -4.904], [3.079, 3.079, -3.81], [3.079, 0.0, -3.81], [6.157, 3.079, -3.81], [6.157, 0.0, -3.81], [3.079, 4.618, -2.721], [3.079, 1.539, -2.721], [6.157, 4.618, -2.721], [6.157, 1.539, -2.721], [4.618, 1.539, -1.633], [4.618, 4.618, -1.633], [1.539, 1.539, -1.633], [1.539, 4.618, -1.633], [4.618, 3.079, -0.544], [4.618, 0.0, -0.544], [1.539, 3.079, -0.544], [1.539, 0.0, -0.544], [0.0, 0.0, 0.544], [0.0, 3.079, 0.544], [3.079, 0.0, 0.544], [3.079, 3.079, 0.544], [0.0, 1.539, 1.633], [0.0, 4.618, 1.633], [3.079, 1.539, 1.633], [3.079, 4.618, 1.633], [1.539, 4.618, 2.721], [1.539, 1.539, 2.721], [4.618, 4.618, 2.721], [4.618, 1.539, 2.721], [1.539, 0.0, 3.81], [1.539, 3.079, 3.81], [4.618, 0.0, 3.81], [4.618, 3.079, 3.81], [3.079, 3.083, 4.905], [3.079, -0.01, 4.897], [6.157, 3.083, 4.905], [6.157, -0.01, 4.897], [3.079, 1.527, 5.984], [6.158, 1.527, 5.984], [0.0, 4.622, 6.005], [3.079, 4.622, 6.005], [1.54, 1.524, 7.065], [4.618, 1.524, 7.065], [4.618, 4.626, 7.107], [1.54, 4.626, 7.106], [1.54, 3.07, 8.151], [4.619, 3.07, 8.151], [4.618, 6.15, 8.212], [1.54, 6.15, 8.212], [3.079, 2.874, 9.206], [0.001, 2.874, 9.206], [6.157, 0.271, 9.324], [3.079, 0.271, 9.324], [0.003, 3.798, 10.999], [3.081, 3.798, 10.999], [3.082, 1.615, 11.357], [0.003, 1.615, 11.357], [1.542, 5.48, 11.473], [4.621, 5.48, 11.473], [1.542, 3.185, 11.686], [4.621, 3.185, 11.686], [0.003, 6.138, 12.957], [3.082, 6.138, 12.957], [0.003, 3.887, 13.203], [3.082, 3.887, 13.203], [1.542, 1.576, 13.421], [4.621, 1.576, 13.421], [4.621, 5.476, 13.684], [1.542, 5.476, 13.684], [3.082, 2.283, 14.926], [0.003, 2.283, 14.926], [3.082, 6.17, 15.193], [0.003, 6.17, 15.193], [4.621, 3.876, 15.4], [1.543, 3.876, 15.4], [4.621, 1.613, 15.684], [1.543, 1.613, 15.684], [3.082, 4.578, 16.903], [0.004, 4.578, 16.903], [3.082, 2.312, 17.179], [0.004, 2.312, 17.179], [4.621, 0.023, 17.398], [1.543, 0.023, 17.398], [4.621, 3.914, 17.659], [1.543, 3.914, 17.659], [3.082, 0.721, 18.901], [0.004, 0.721, 18.901], [3.082, 4.619, 19.155], [0.004, 4.619, 19.155], [4.621, 2.314, 19.368], [1.543, 2.314, 19.368], [4.621, 0.058, 19.655], [1.543, 0.058, 19.655]]}}], "notes_on_the_results": {"notes": ["at electron barriers under 0.02 eV the Fermi level is inside r²SCAN's own conduction band, whose electrons may hold the barrier up", "the search could add or remove atoms at the chemical potentials given, as if from a reservoir, and the interface energy includes what that gained; had the two crystals been their only source, with pure elements left over, the same cells would give 2.81 J/m², or less if those elements reacted in turn"]}, "run_times": ["structure search with the learned potential PET-MAD, 3 runs (126 to 177 atoms): 679 to 773 s each on 16 vCPUs (AMD EPYC, Intel Xeon).", "r²SCAN relaxation in our DFT code, 2 runs (126 to 140 atoms): 61 to 63 s each on 16 vCPUs (AMD EPYC, Intel Xeon).", "r²SCAN single point in our DFT code (140 atoms): 241 s on 16 vCPUs (AMD EPYC).", "r²SCAN single point in our DFT code (126 atoms): 63 s on 16 vCPUs (AMD EPYC)."]}